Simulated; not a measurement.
{"formula": "Na6Pb3P4S16", "space_group": "R3m", "property": "effective masses", "method": {"name": "r²SCAN without spin–orbit coupling or phonons, as the bare bands' conductivity masses, averaged over each edge's carriers at 300 K", "program": "The DFT code and BoltzTraP2 26.3.1", "known_error": "Without spin–orbit coupling, masses in compounds of Tl, Pb, Bi, Po or At can be far off, and in our tests on two lead chalcogenides were about four times the measured ones or more."}, "notes": ["A carrier's mass is the harmonic mean over directions.", "The distance to the next band is the least at one k-point, among the states within 0.1 eV of the edge.", "Spin–orbit coupling on its heavy atoms can change the masses markedly.", "Spin–orbit coupling splits a degenerate valence top, and can make the holes' density-of-states mass lighter.", "Coordinates of k are in the reciprocal axes of the conventional cell.", "The remaining notes are on the crystal's structure and ground state.", "The gap in r²SCAN is typically 20 to 30% too narrow, by our tests.", "With spin–orbit coupling a gap in r²SCAN is usually too narrow, so it needn't be nearer the real one than the gap without."], "values": {"electron_mass_mₑ": 1.7, "electron_masses_by_direction_mₑ": {"in the ab plane": 2.6, "along c": 0.99}, "electron_density_of_states_mass_mₑ": 3.6, "effective_density_of_conduction_states_at_300_K_per_cm3": 1.7e+20, "conduction_bottom_at": "zone-boundary point k = (0, 1, 0.5)", "distance_to_the_next_conduction_band_eV": 0.13, "hole_mass_mₑ": 1.7, "hole_masses_by_direction_mₑ": {"in the ab plane": 3.5, "along c": 0.84}, "hole_density_of_states_mass_mₑ": 3.4, "effective_density_of_valence_states_at_300_K_per_cm3": 1.6e+20, "valence_top_at": "zone-boundary point k = (0, 1, 0.5)", "distance_to_the_next_valence_band_eV": 0.0}, "structure": {"cell": {"a": 19.495, "c": 6.202}, "sites": [["Na", "18c", 0.0207, 0.2365, 0], ["Pb", "9b", 0.2448, 0.7552, 0.1314], ["P", "3a", 0, 0, 0.7834], ["P", "9b", 0.1581, 0.8419, 0.4397], ["S", "3a", 0, 0, 0.4536], ["S", "9b", 0.0991, 0.9009, 0.3648], ["S", "9b", 0.169, 0.831, 0.7642], ["S", "9b", 0.2755, 0.7245, 0.5563], ["S", "18c", 0.0973, 0.3661, 0.3007]], "relaxed_in": "r²SCAN", "starting_structure": "a measured one from the Crystallography Open Database"}, "ground_state": {"method": "r²SCAN", "program": "dft", "energy_above_hull_meV_per_atom": 0, "magnetic_order": "none"}, "notes_on_the_results": {"notes": ["Two bands meet at the valence top, to within 5 meV."]}, "run_times": {"this_property": ["r²SCAN single point with band energies, 5 runs (29 atoms, 16 k-points): from 17 s (bands at 19 k-points) to 2.0 min (bands at 252 k-points) on 16 vCPUs (AMD EPYC), summing to 7.1 min.", "r²SCAN single point with band energies (29 atoms, 16 k-points, bands at 1 k-point): 21 s on 4 vCPUs (AMD EPYC).", "BoltzTraP2, band interpolation and Boltzmann transport (29 atoms, 10 bands, 362 irreducible k-points): 5 s on 4 vCPUs (AMD EPYC).", "Together these used 1.9 vCPU-hours."]}}